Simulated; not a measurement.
{"formula": "Ta2Ge", "space_group": "Pnma", "property": "orbital make-up of the electronic states", "method": {"name": "r²SCAN, with Löwdin's projections of the states", "program": "our DFT code", "known_error": "In our tests on 61 crystals, our DFT code and VASP agreed within 0.05 eV on a centre and 1 point on a share nine times in ten, but another choice of orbitals often changes a share by 10 to 60% of itself, and typically moves a centre by 0.1 eV, or by 0.3 for an early metal's d and 0.7 for a metal's p."}, "notes": ["Our DFT code projects the states on free atoms' orbitals, made orthogonal by Löwdin's method, and our own script averages over energy, so counts and shares are approximate.", "A shell's centre is the mean energy of the middle 80% of its filled states, over all its element's atoms, and its marks are the means around their 10% and 90% points. Its count includes its share of the bonds, so a formally empty shell has one too.", "Energies are from the Fermi level, and states are counted down to −17 eV. A shell may have gaps between its marks, so its centre is a mean and needn't be a level. Weight in a distant band can pull a mark far out, and the centre too.", "Densities of states are of both spins, and are converged to about 5%, except beside narrow peaks and in dips. Those at the Fermi level are averaged over about 0.1 eV, so beside a steep edge they take in its tail.", "The rest of the states lies in shells that aren't named, such as most elements' outer s, or in no orbital, as between the atoms. Most metals' empty p shells aren't projected on, so their neighbours' counts and shares take in part of that weight.", "These states are calculated without spin–orbit coupling, which would split Ta 5d."], "values": {"filled_shells": {"Ta 5d": {"electrons_per_atom": 4.1, "centre_eV": -2.7, "lower_mark_eV": -6.3, "upper_mark_eV": -1.0}, "Ge 4s": {"electrons_per_atom": 1.2, "centre_eV": -10.23, "lower_mark_eV": -11.3, "upper_mark_eV": -6.7}, "Ge 4p": {"electrons_per_atom": 3.0, "centre_eV": -4.26, "lower_mark_eV": -6.4, "upper_mark_eV": -2.0}}, "states_at_the_fermi_level_per_eV_per_atom": 0.33, "mean_states_per_eV_per_atom_in_ranges_from_the_fermi_level": {"−1.5 to 0 eV": 0.42, "−0.3 to 0 eV": 0.32, "0 to 0.3 eV": 0.36, "0 to 1.5 eV": 0.53}, "shares_at_the_fermi_level_percent": {"Ta 5d": 87, "Ge 4p": 7, "Ge 4s": 1, "the rest": 5}, "states_at_the_fermi_level_per_eV_per_atom_of_its_element": {"Ta 5d": 0.43, "Ge 4s": 0.008, "Ge 4p": 0.067}}, "structure": {"cell": {"a": 6.804, "b": 3.522, "c": 8.443}, "sites": [["Ta", "4c", 0.0444, 0.25, 0.169], ["Ta", "4c", 0.1393, 0.25, 0.563], ["Ge", "4c", 0.2493, 0.25, 0.8584]], "relaxed_in": "r²SCAN", "starting_structure": "a calculated one from the Open Quantum Materials Database"}, "ground_state": {"method": "r²SCAN", "program": "our DFT code", "energy_above_hull_meV_per_atom": 6, "magnetic_order": "none"}, "notes_on_the_results": {"notes": ["Within 1.5 eV of the Fermi level the density of states, per eV and atom and averaged over about 0.1 eV, is highest (0.84) at the lower end of that range. Within 1.5 eV of the Fermi level it is lowest (0.22) at −0.50 eV."]}, "run_times": {"this_property": ["Our DFT code, r²SCAN single point with density of states (12 atoms, 250 k-points, 1,520-point k-mesh for the density of states): 32 s on 16 vCPUs (AMD EPYC)."]}}